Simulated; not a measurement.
{"formula": "Co3Sn2S2", "space_group": "R-3m", "property": "relaxed structure and ground state", "method": {"name": "AM05", "program": "VASP 6.6.1", "in_general": "The crystal is relaxed with density functional theory in VASP, a plane-wave PAW code, using AM05, a GGA functional, with spin. DFT starts from a learned potential's guess (PET-MAD or PET-OMat) where that lies near the starting structure, and from the starting structure too where the guess goes far. A few collinear magnetic orders are tried wherever a moment survives, and the relaxation keeps the starting symmetry unless such an order lowers it. All this is at 0 K, for perfectly ordered crystals, without zero-point energy, spin–orbit coupling, a Hubbard U or long-range dispersion forces. VASP gives the energies, forces and stresses, and our own optimiser moves the atoms and the cell, with the stress corrected for the finite cutoff.", "caveats": ["The ground state's runs didn't search the filling of the open d or f shell, so a state of lower energy, perhaps with a gap, may have been missed."]}, "caution": "Some of these results are doubtful; see the notes after them.", "structure": {"cell": {"a": 5.28, "c": 12.973}, "sites": [["Co", "9d", 0.5, 0, 0.5], ["Sn", "3a", 0, 0, 0], ["Sn", "3b", 0, 0, 0.5], ["S", "6c", 0, 0, 0.2817]], "relaxed_in": "AM05", "starting_structure": "a measured one from the Crystallography Open Database", "before_relaxation": {"space_group": "R-3m", "cell": {"a": 5.357, "c": 13.127}, "sites": [["Co", "9d", 0.5, 0, 0.5], ["Sn", "3a", 0, 0, 0], ["Sn", "3b", 0, 0, 0.5], ["S", "6c", 0, 0, 0.283]]}}, "values": {"volume_Å3_per_atom": 14.91, "density_g_per_cm3": 7.61, "band_gap_eV": 0.0, "magnetic_order": "ferromagnetic", "net_spin_moment_μB_per_formula_unit": 0.93, "largest_atomic_spin_moment_μB": 0.31}, "measured": ["Measured at an unlisted temperature: a = 5.357 Å and c = 13.127 Å (Solid State Sciences 11, 513, 2009; COD 1528948). The relaxed volume is 4.0% smaller. In the measured cell, the relaxed fractional coordinates put every atom within 0.02 Å of its measured place."], "notes_on_the_results": {"notes": ["Relaxed Co₃Sn₂S₂: space group R-3m, 7 atoms in the primitive cell, 14.91 Å³ per atom, 7.61 g/cm³", "Neighbours: Co has 2 S at 2.13 Å (180° apart), 4 Co at 2.64 Å and 4 Sn (2 at 2.64 and 2 at 2.65 Å). Sn1 has 6 Co at 2.65 Å and 6 S at 3.12 Å [2 more S at 3.66 Å]. Sn2 has 6 Co at 2.64 Å and 2 S at 2.83 Å [6 more S at 3.39 Å]. S has 3 Co at 2.13 Å and 4 Sn (1 at 2.83 and 3 at 3.12 Å). The shortest Sn–Sn distance is 3.74 Å.", "Elemental S couldn't be calculated in AM05, so there is no formation energy.", "Magnetism: ferromagnetic, with a net moment of 0.93 μB per formula unit (μ₀M = 0.104 T). The moments within atomic spheres, whose radii are about 0.4 of each atom's shortest bond and so grow with it, are Co 0.31 μB. DFT often gives a metal weak moments that the real one lacks, so these may not be real.", "This is the lowest state found from seven collinear starts. On the structure relaxed from parallel spins, rougher runs with fewer k-points give the states these energies in meV per Co: parallel, 0; no moments, +7.8. With the full k-points, and relaxed only where that promised a gain, the best other state lies 6.9 meV per Co higher.", "Band gap (AM05): none, so it is a metal. The density of states at the Fermi level, averaged over about 0.1 eV, is 0.44 per eV per atom. Its spin polarisation is 30%, in favour of the majority spin. It is on the verge of being a half-metal, and isn't counted as one: the minority spin has a gap of 0.30 eV, with the Fermi level within 0.05 eV of its upper edge."]}, "run_times": {"this_calculation": ["VASP, AM05 single point, 10 runs: from 31 s (7 atoms, 50 k-points, spin-polarised, light settings) to 8.6 min (14 atoms, 108 k-points, spin-polarised, light settings) on 16 vCPUs, summing to 23 min.", "The learned potential PET-OMat, finite-difference Hessian to precondition DFT's relaxation, 2 runs (7 atoms): 12 s each on 4 vCPUs (AMD EPYC).", "VASP, AM05 relaxation, 2 runs (7 atoms, spin-polarised, 3 steps): 2.0 min (6×6×6 k-mesh) and 4.3 min (432 k-points) on 16 vCPUs.", "VASP, AM05 single point with band energies (7 atoms, 432 k-points, bands at 134 k-points, spin-polarised): 2.8 min on 16 vCPUs (Intel Xeon).", "Together these used 8.6 vCPU-hours."]}}